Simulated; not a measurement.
{"material": "amorphous Ti₇₀Ca₂₄W₆", "nominal_atomic_percent": {"Ca": 24.0, "Ti": 70.0, "W": 6.0}, "how_its_cells_were_made": "The learned potential PET-MAD-S 1.6 cooled 6 melts of about 100 atoms (starting temperature 1700 to 1800 K) at 19 to 20 K/ps, with its pressure corrected to DFT's, to 45% of their starting temperature, and then to 300 K in a few ps. VASP, in r²SCAN at one k-point, without spin, then relaxed each glass's atoms and volume at 0 K. So fast a quench leaves more disorder than a real glass has, and the composition may really crystallise or unmix.", "caution": "Some of these results are doubtful; see the notes after them.", "cells": 6, "density": {"method": "The volume that VASP's r²SCAN gave after the learned potential's quench.", "known_error": "Against 31 measured amorphous metals it was 3% high on average, and its root-mean-square error in a change was 9%.", "g_per_cm3": 3.95}, "resistivity": {"method": "Calculated by the Kubo–Greenwood formula, in r²SCAN without spin, by our plane-wave PAW DFT code, at 500 eV on a shifted 3×3×3 mesh. The formula's delta function is broadened to a half-width of 0.1 eV at 1/e of its height. The cells' conductivities are averaged over the axes and then over the cells. The structure is VASP's relaxed one, with no thermal motion, so the temperature enters only by the Fermi function. Spin–orbit coupling, localisation beyond the cell, and a real sample's impurities, voids and surfaces are left out.", "known_error": "It narrowly missed our bar on 93 measured amorphous metals with under 40% of Mn, Fe and Co. It was about 10% low on average, and the root-mean-square error of the logarithm was 26% (32% among films), against 53% for one constant. By a split made afterwards, the 71 that are based on transition metals give 21% against 28%, with 83% of clearly different pairs in the right order, where our bar is 85%. All ten that measure over 300 µΩ cm came out at 0.4 to 0.7 of that. Only one of the 93 held nitrogen, and none was a boride or phosphide of an early transition metal.", "numerical_tests": "In tests on other cells, a 4×4×4 mesh moved seven resistivities by −2 to +7%. In PBEsol, 200 atoms moved three glasses' by about 1%, and raised a better conductor's by 19%. Our own sum on VASP's matrix elements agreed within 3% in three cells, in r²SCAN and PBEsol.", "cautions": ["Some of these results are doubtful; see the notes after them."], "at_300_k_microohm_cm": 214.0, "its_standard_error_over_the_cells": 7.0, "by_cell_microohm_cm": {"1": 239.0, "2": 224.0, "3": 194.0, "4": 213.0, "5": 224.0, "6": 199.0}, "at_other_broadenings_microohm_cm": {"0.05 eV": 218.0, "0.2 eV": 210.0, "0.4 eV": 200.0}, "notes_on_the_results": {"cautions": ["In cells 1 and 4, the program found no broadening at which the conductivity is level at 300 K.", "The ten checked alloys that were calculated at over 200 µΩ cm came out at 0.5 to 1.4 of their measured values, and mostly too low."]}}, "thermal_conductivity": {"method": "The electrons' part is from the same Kubo–Greenwood sums, in r²SCAN without spin, by our plane-wave PAW DFT code. The vibrations' part is by the harmonic theory of Allen and Feldman, in r²SCAN without spin, by our plane-wave PAW DFT code. That relaxed the atoms of cells 1 and 2 again, and found the force constants by perturbation theory, at 500 eV and Γ with the levels smeared by 0.2 eV. They were interpolated to 4×4×4 wavevectors, and the theory's delta function was given a standard deviation of 0.55 meV. The structure is frozen at every temperature. Anharmonicity and the long free paths of sound waves are left out.", "known_error": "It failed our check on 17 totals from laboratories, with a root-mean-square error of the logarithm of 44%, against 42% for a guess from one resistivity for all. Without one paper's three Fe–Sn films, whose values are indirect, those are 27 and 39%. By a split made afterwards, the seven non-magnetic ones, all bulk glasses of Zr or Pd, give 9 and 15%, but are too few to judge by. The electrons' part has the resistivity's error. In five non-magnetic glasses the vibrations' part was 0.4 to 0.8 of what the measured total leaves after the Wiedemann–Franz law. Only room temperature was compared.", "total_at_300_k_w_per_m_k": 3.99, "electrons_part_at_300_k_w_per_m_k": 3.43, "their_lorenz_number_v2_per_k2": 2.45e-08, "vibrations_part_at_300_k_w_per_m_k": 0.56, "total_by_temperature_w_per_m_k": {"100 K": 1.57, "150 K": 2.21, "200 K": 2.82, "250 K": 3.4, "300 K": 3.99, "400 K": 5.16, "500 K": 6.36, "600 K": 7.56}}, "thermopower": {"method": "The same Kubo–Greenwood sums, in r²SCAN without spin, by our plane-wave PAW DFT code.", "known_error": "It isn't converged in the mesh or the broadening, and halving or doubling that flipped its sign in about a third of 270 alloys. In three papers' nine glasses, eight of them based on Ca or Ga, its sign was right, and its root-mean-square error was 4 µV/K, against 6 for guessing zero. It didn't follow their changes with composition.", "at_300_k_microvolt_per_k": 1.9, "its_standard_error_over_the_cells": 1.0, "at_other_broadenings_microvolt_per_k": {"0.05 eV": 2.0, "0.2 eV": 1.6}}, "density_of_states": {"method": "Our sums over the same levels, in r²SCAN without spin, by our plane-wave PAW DFT code, each broadened by exp(−x²/s²) with s = 0.15 eV, and counting both spins.", "known_error": "It wasn't checked against measurements. A measured Sommerfeld coefficient is larger than the bare one, by the electrons' coupling to vibrations and spins.", "at_the_fermi_level_per_ev_and_atom": 1.2, "bare_sommerfeld_coefficient_mj_per_k2_and_mole_of_atoms": 2.8, "by_depth_below_the_fermi_level_per_ev_and_atom": {"0.5 eV": 1.4, "1 eV": 1.3, "1.5 eV": 1.06, "2 eV": 0.86, "2.5 eV": 0.74, "3 eV": 0.49, "3.5 eV": 0.26, "4 eV": 0.18, "4.5 eV": 0.13, "5 eV": 0.09, "5.5 eV": 0.07, "6 eV": 0.04, "6.5 eV": 0.01, "7 eV": 0.0, "7.5 eV": 0.0, "8 eV": 0.0}}, "thermodynamics": {"method": "Our harmonic sums over the modes of cells 1 and 2, in r²SCAN without spin, by our plane-wave PAW DFT code, at constant volume and with no part for electrons or spins.", "known_error": "They weren't checked against measurements. They leave out anharmonicity, expansion, the glass transition and the configurational entropy.", "heat_capacity_j_per_g_k": {"100 K": 0.294, "150 K": 0.369, "200 K": 0.405, "250 K": 0.423, "300 K": 0.434, "400 K": 0.445, "500 K": 0.451, "600 K": 0.454}, "vibrational_entropy_at_300_k_j_per_k_and_mole_of_atoms": 34.6, "zero_point_energy_mev_per_atom": 30.5}, "notes_on_the_results": {"caution": ["Some or all of this alloy's cells have partly unmixed, into domains about as wide as a cell. So the values can depend on the cell's size, and needn't be a uniform glass's."]}, "run_times": ["r²SCAN ground state and Kubo–Greenwood sums in our DFT code, 6 runs (100 atoms): 437 to 535 s each on 16 vCPUs (AMD EPYC).", "r²SCAN relaxation, perturbation theory and Allen–Feldman sums in our DFT code, 2 runs (100 atoms): 3,673 to 3,822 s each on 16 vCPUs (AMD EPYC)."]}